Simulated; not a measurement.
{"formula": "PtAl2Br8", "space_group": "C2/m", "property": "relaxed structure and formation energy", "method": {"name": "r²SCAN+rVV10", "program": "our DFT code", "known_error": "On crystals of molecules or chains in our tests, it missed measured formation enthalpies by 0.07 eV per atom and volumes by 3% on average. Its competing phases and elements may have used any of our builds. Put on one zero, their energies agreed within 0.13 meV per atom in nine of ten, but about one magnetic run in fifty ended in another state."}, "notes": ["The values with spin–orbit coupling rest on a further run, with no atom moved. All the others leave it out. In our tests on six compounds, our DFT code and VASP differed by 0.01 eV per atom on average in the coupling's effect on the formation energy.", "The hull is built from a list of measured and predicted phases of these elements, in the same method. Most of those were relaxed by a learned potential and then loosely by DFT, which in a few left the potential's cell as it was.", "In our tests the cohesive energies of 22 transition metals missed by 0.4 eV per atom on average, and a compound carries its elements' errors in proportion.", "The cohesive energy is relative to free atoms, and not to free molecules.", "A label such as Br1 counts that element's sites, in the structure's order.", "The formation energy is relative to fcc Pt, fcc Al and solid Br₂.", "Our list of phases has no other structure of this formula, so none was compared.", "In a crystal of molecules, the gap in r²SCAN+rVV10 was typically 35 to 45% narrower than by G₀W₀ in our tests.", "With spin–orbit coupling a gap in r²SCAN+rVV10 is usually too narrow, so it needn't be nearer the real one than the gap without."], "caution": "Some of these results are doubtful; see the notes after them.", "values": {"formation_energy_eV_per_atom": -0.953, "energy_above_hull_meV_per_atom": 33, "cohesive_energy_eV_per_atom": 3.27, "band_gap_eV": 2.18, "gap_is_direct": false, "least_direct_gap_eV": 2.21, "density_g_per_cm3": 4.28, "volume_Å3_per_atom": 31.3, "magnetic_order": "none", "formation_energy_with_spin_orbit_eV_per_atom": -0.942, "band_gap_with_spin_orbit_eV": 1.97, "least_direct_gap_with_spin_orbit_eV": 1.98, "dimensions_of_bonding": 0, "is_polar": false, "nearest_neighbours_Å": {"Al–Br": 2.25, "Pt–Br": 2.45}, "neighbours": {"Pt": "4 Br at 2.45 Å [PtBr₄ square]", "Al": "4 Br (1 at 2.25, 1 at 2.27 and 2 at 2.39 Å) [AlBr₄ tetrahedron, angles 91 to 116°]", "Br1": "1 Al at 2.27 Å", "Br2": "1 Al at 2.25 Å", "Br3": "1 Al at 2.39 Å and 1 Pt at 2.45 Å (Al–Br–Pt 89°)"}, "shortest_distances_of_other_pairs_Å": {"Pt–Al": 3.39}, "lowest_mixture_of_other_formulas": [{"formula": "AlBr3", "space_group": "C2/m", "share_of_atoms": 0.727, "formation_energy_eV_per_atom": -1.246, "structure_is_by_analogy": true}, {"formula": "PtBr3", "space_group": "R-3", "share_of_atoms": 0.182, "formation_energy_eV_per_atom": -0.322, "structure_is_from": "the Materials Project"}, {"formula": "PtBr", "space_group": "R-3m", "share_of_atoms": 0.091, "formation_energy_eV_per_atom": -0.238, "structure_is_from": "Alexandria"}], "energy_above_that_mixture_meV_per_atom": 33}, "structure": {"cell": {"a": 12.527, "b": 7.669, "c": 7.199, "beta": 95.35}, "sites": [["Pt", "2a", 0, 0, 0], ["Al", "4i", 0.2133, 0, 0.3275], ["Br", "4i", 0.1645, 0, 0.6227], ["Br", "4i", 0.3906, 0, 0.3022], ["Br", "8j", 0.1204, 0.2231, 0.1453]], "relaxed_in": "r²SCAN+rVV10", "before_relaxation": {"source": "a calculated one, made by putting other elements into a structure from the Materials Project or the Crystallography Open Database and relaxing it with the learned potential PET-OMat", "space_group": "C2/m", "cell": {"a": 13.653, "b": 8.784, "c": 7.961, "beta": 98.81}, "sites": [["Pt", "2a", 0, 0, 0], ["Al", "4i", 0.2067, 0, 0.3131], ["Br", "4i", 0.1905, 0, 0.5928], ["Br", "4i", 0.3628, 0, 0.2499], ["Br", "8j", 0.1054, 0.1956, 0.1578]]}}, "notes_on_the_results": {"notes": ["DFT reaches this structure both by itself and after a learned potential has taken the relaxation's first steps. No distortion of lower symmetry was looked for, except any that an order of spins or orbitals brings, so the crystal may be unstable against one.", "The crystal's relaxation moved far from the starting structure.", "Through its 4 Br, Pt shares edges with 2 Al. Through its 4 Br, Al shares an edge with 1 Pt.", "The strongest bonds, judged by their lengths, form separate PtAl₂Br₈ groups, and the shortest contact between those is Pt–Br at 3.56 Å.", "The AlBr₃ in the mixture lies 26 meV per atom below a measured form, which is in space group P2_1/c (COD 1557154).", "No moments survive from a start with parallel spins.", "The band gap is indirect, from the zone-boundary point k = (1, 0, 0) to the zone-boundary point k = (0.5, 0.5, 0). The least direct gap lies at the zone-boundary point k = (0.5, 0.5, 0). Here k is in the reciprocal axes of the conventional cell."]}, "run_times": {"relaxation_and_ground_state": ["Our DFT code, r²SCAN+rVV10 single point, 3 runs (11 atoms): from 10 s (18 k-points) to 16 s (24 k-points, spin-polarised) on 4 vCPUs (Intel Xeon), summing to 42 s.", "Our DFT code, r²SCAN+rVV10 relaxation, 4 runs (11 atoms): from 7 s (30 k-points, 2 steps) to 24 s (30 k-points, 9 steps) on 16 vCPUs (Intel Xeon), summing to 54 s.", "Our DFT code, r²SCAN+rVV10 relaxation (11 atoms, 18 k-points, 2 steps): 12 s on 4 vCPUs (Intel Xeon).", "Our DFT code, r²SCAN+rVV10 single point with band energies, 2 runs (11 atoms, 30 k-points): 7 s (bands at 73 k-points) and 9 s (bands at 76 k-points) on 16 vCPUs (Intel Xeon).", "Our DFT code, r²SCAN+rVV10+SOC single point with band energies, 2 runs (11 atoms, 18 k-points): 8 s (bands at 10 k-points) and 20 s (with a search for the band edges over many further k-points) on 16 vCPUs (Intel Xeon).", "Together these used 30 vCPU-minutes."]}}